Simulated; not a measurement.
{"formula": "RbNdTe4", "space_group": "P4/nbm", "property": "shifts of the vibrations at Γ with pressure", "method": {"name": "harmonic modes at Γ, from force constants by displacements in r²SCAN+rVV10, in cells with 2% less and more volume, with the shape and atoms relaxed", "program": "Our DFT code, with our own scripts for the modes and their slopes", "known_error": "In our tests on 14 insulators without moments, half of 62 measured slopes, all under 10 cm⁻¹ per GPa, were met within 0.4, and nine in ten within 1.1."}, "notes": ["A Grüneisen parameter is −d ln ν/d ln V, and a slope is that times the frequency over the bulk modulus, both at zero pressure and 0 K.", "Under 50 cm⁻¹ neither a Grüneisen parameter nor a slope counts as a value, since a small error in the forces can change them much.", "In our tests, two codes' Grüneisen parameters differed by up to 0.15 for lines above 170 cm⁻¹, and mostly by up to 0.4 for those from 90 to 150, and none under 90 was compared. For a line near 90 cm⁻¹ that pressure softens fast, they were −5.9 and −4.4.", "Polar modes are taken at their transverse frequencies.", "Our tests of these vibrations against measurement had no crystal with a partly filled 4f shell in the core.", "The values leave out spin–orbit coupling.", "The remaining notes are on the crystal's structure and ground state.", "Nd is calculated as trivalent, with its 4f electrons held in the core, so their moment and levels are left out. Its PAW file is pslibrary's, regenerated with an added f projector that was set by agreement with VASP.", "Without spin–orbit coupling, a narrow gap in r²SCAN+rVV10 of a compound of Sb, Te, Hg or Tl can be too wide as well as too narrow.", "The ground state's values with spin–orbit coupling are our DFT code's without it, plus the changes that VASP finds in r²SCAN, since our DFT code can't add it with our PAW files that hold 4f electrons in the core."], "structure": {"origin_choice": 2, "cell": {"a": 6.939, "c": 9.04}, "sites": [["Rb", "2a", 0.25, 0.25, 0], ["Nd", "2b", 0.25, 0.25, 0.5], ["Te", "8m", 0.1076, 0.8924, 0.2904]], "relaxed_in": "r²SCAN+rVV10", "starting_structure": "a measured one from the Crystallography Open Database"}, "values": {"highest_mode_slope_cm-1_per_GPa": 3.6, "highest_mode_gruneisen_parameter": 0.55, "least_gruneisen_parameter_of_modes_from_50_cm-1": 0.47, "modes": [{"frequency_cm-1": 31, "symmetry": "A2g", "allowed_in": "neither Raman nor infrared", "gruneisen_parameter": null, "slope_cm-1_per_GPa": null, "kinetic_energy_and_motion": "Te 71%, Nd 24%; turns Te₂ groups"}, {"frequency_cm-1": 49, "symmetry": "Eg", "allowed_in": "Raman", "gruneisen_parameter": null, "slope_cm-1_per_GPa": null, "kinetic_energy_and_motion": "Te 48%, Rb 35%, Nd 17%"}, {"frequency_cm-1": 56, "symmetry": "Eg", "allowed_in": "Raman", "gruneisen_parameter": 0.6, "slope_cm-1_per_GPa": 1.2, "kinetic_energy_and_motion": "Te 79%, Rb 19%; shifts Te₂ groups"}, {"frequency_cm-1": 59, "symmetry": "Eu", "allowed_in": "infrared", "gruneisen_parameter": 3.1, "slope_cm-1_per_GPa": 6.7, "kinetic_energy_and_motion": "Rb 80%, Te 17%"}, {"frequency_cm-1": 72, "symmetry": "B2g", "allowed_in": "Raman", "gruneisen_parameter": 1.6, "slope_cm-1_per_GPa": 4.1, "kinetic_energy_and_motion": "Te 100%; shifts Te₂ groups"}, {"frequency_cm-1": 76, "symmetry": "B1u", "allowed_in": "neither Raman nor infrared", "gruneisen_parameter": 1.3, "slope_cm-1_per_GPa": 3.5, "kinetic_energy_and_motion": "Te 100%; shifts Te₂ groups"}, {"frequency_cm-1": 77, "symmetry": "Eg", "allowed_in": "Raman", "gruneisen_parameter": 1.6, "slope_cm-1_per_GPa": 4.5, "kinetic_energy_and_motion": "Te 59%, Rb 29%"}, {"frequency_cm-1": 80, "symmetry": "Eu", "allowed_in": "infrared", "gruneisen_parameter": 0.9, "slope_cm-1_per_GPa": 2.7, "kinetic_energy_and_motion": "Te 84%; shifts Te₂ groups"}, {"frequency_cm-1": 84, "symmetry": "A2g", "allowed_in": "neither Raman nor infrared", "gruneisen_parameter": 3.2, "slope_cm-1_per_GPa": 9.8, "kinetic_energy_and_motion": "Rb 85%, Nd 15%"}, {"frequency_cm-1": 86, "symmetry": "Eu", "allowed_in": "infrared", "gruneisen_parameter": 1.1, "slope_cm-1_per_GPa": 3.4, "kinetic_energy_and_motion": "Te 94%; turns Te₂ groups"}, {"frequency_cm-1": 87, "symmetry": "A1u", "allowed_in": "neither Raman nor infrared", "gruneisen_parameter": 1.2, "slope_cm-1_per_GPa": 3.9, "kinetic_energy_and_motion": "Te 100%; turns Te₂ groups"}, {"frequency_cm-1": 89, "symmetry": "A1g", "allowed_in": "Raman", "gruneisen_parameter": 1.0, "slope_cm-1_per_GPa": 3.1, "kinetic_energy_and_motion": "Te 100%; shifts Te₂ groups"}, {"frequency_cm-1": 95, "symmetry": "A2u", "allowed_in": "infrared", "gruneisen_parameter": 3.4, "slope_cm-1_per_GPa": 11.6, "kinetic_energy_and_motion": "Rb 86%"}, {"frequency_cm-1": 95, "symmetry": "Eg", "allowed_in": "Raman", "gruneisen_parameter": 1.9, "slope_cm-1_per_GPa": 6.7, "kinetic_energy_and_motion": "Te 83%, Rb 16%; shifts Te₂ groups"}, {"frequency_cm-1": 108, "symmetry": "B2u", "allowed_in": "neither Raman nor infrared", "gruneisen_parameter": 0.9, "slope_cm-1_per_GPa": 3.6, "kinetic_energy_and_motion": "Te 100%; turns Te₂ groups"}, {"frequency_cm-1": 113, "symmetry": "B1g", "allowed_in": "Raman", "gruneisen_parameter": 0.9, "slope_cm-1_per_GPa": 3.5, "kinetic_energy_and_motion": "Te 100%; turns Te₂ groups"}, {"frequency_cm-1": 120, "symmetry": "A2g", "allowed_in": "neither Raman nor infrared", "gruneisen_parameter": 1.9, "slope_cm-1_per_GPa": 8.1, "kinetic_energy_and_motion": "Nd 60%, Te 29%; stretches Nd–Te"}, {"frequency_cm-1": 128, "symmetry": "Eg", "allowed_in": "Raman", "gruneisen_parameter": 1.2, "slope_cm-1_per_GPa": 5.5, "kinetic_energy_and_motion": "Nd 68%, Te 32%; stretches Nd–Te"}, {"frequency_cm-1": 130, "symmetry": "Eu", "allowed_in": "infrared", "gruneisen_parameter": 1.3, "slope_cm-1_per_GPa": 6.1, "kinetic_energy_and_motion": "Nd 64%, Te 36%; stretches Nd–Te"}, {"frequency_cm-1": 136, "symmetry": "A2u", "allowed_in": "infrared", "gruneisen_parameter": 0.7, "slope_cm-1_per_GPa": 3.6, "kinetic_energy_and_motion": "Nd 70%, Te 28%; stretches Nd–Te"}, {"frequency_cm-1": 171, "symmetry": "A1g", "allowed_in": "Raman", "gruneisen_parameter": 0.47, "slope_cm-1_per_GPa": 2.9, "kinetic_energy_and_motion": "Te 100%; stretches Te–Te"}, {"frequency_cm-1": 172, "symmetry": "A2u", "allowed_in": "infrared", "gruneisen_parameter": 0.57, "slope_cm-1_per_GPa": 3.5, "kinetic_energy_and_motion": "Te 89%; stretches Te–Te"}, {"frequency_cm-1": 179, "symmetry": "B1u", "allowed_in": "neither Raman nor infrared", "gruneisen_parameter": 0.56, "slope_cm-1_per_GPa": 3.6, "kinetic_energy_and_motion": "Te 100%; stretches Te–Te"}, {"frequency_cm-1": 181, "symmetry": "B2g", "allowed_in": "Raman", "gruneisen_parameter": 0.55, "slope_cm-1_per_GPa": 3.6, "kinetic_energy_and_motion": "Te 100%; stretches Te–Te"}], "bulk_modulus_GPa": 28, "percent_change_of_axes_for_1_percent_of_volume": {"a": 0.21, "c": 0.57}}, "ground_state": {"method": "r²SCAN+rVV10", "program": "our DFT code", "energy_above_hull_meV_per_atom": 0, "magnetic_order_without_4f_moments": "none"}, "notes_on_the_results": {"notes": ["A separate calculation of its harmonic spectrum, by frozen waves, found no imaginary mode at its own wavevectors."]}, "run_times": {"this_property": ["Our DFT code, r²SCAN+rVV10 relaxation in a fixed cell, 5 runs (12 atoms, 96 k-points): from 13 s (1 step) to 21 s (3 steps) on 16 vCPUs (AMD EPYC), summing to 84 s.", "Our DFT code, r²SCAN+rVV10 finite-difference Γ-point phonons with their ground state, 4 runs (12 atoms): from 4.8 min (64 k-points) to 8.6 min (200 k-points) on 16 vCPUs (Intel Xeon), summing to 26 min.", "Together these used 7.4 vCPU-hours."]}}